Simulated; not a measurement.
{"formula": "RbHBrF", "space_group": "Cm", "property": "effective masses", "method": {"name": "r²SCAN+rVV10 without spin–orbit coupling or phonons, as the bare bands' conductivity masses, averaged over each edge's carriers at 300 K", "program": "The DFT code and BoltzTraP2 26.3.1", "known_error": "We have no test on bands as narrow as its holes', whose masses depend strongly on the functional, and whose real carriers often hop as small polarons, while in our tests the electrons' masses of 12 semiconductors were 8% off HSE06's."}, "notes": ["A carrier's mass is the harmonic mean over directions.", "The distance to the next band is the least at one k-point, among the states within 0.1 eV of the edge.", "The remaining notes are on the crystal's structure and ground state.", "The gap of a halide in r²SCAN+rVV10 is typically 25 to 35% too narrow, by our tests."], "structure": {"cell": {"a": 7.741, "b": 5.161, "c": 4.591, "beta": 90.57}, "sites": [["Rb", "2a", 0, 0, 0], ["H", "2a", 0.4349, 0, 0.2901], ["Br", "2a", 0.6491, 0, 0.5384], ["F", "2a", 0.3497, 0, 0.1315]], "relaxed_in": "r²SCAN+rVV10", "starting_structure": "a calculated one from the Alexandria database"}, "values": {"electron_mass_mₑ": 0.41, "electron_masses_by_direction_mₑ": {"at 20° from the normal to the bc plane": 0.37, "along b": 0.41, "at 20° from c": 0.45}, "electron_density_of_states_mass_mₑ": 0.41, "effective_density_of_conduction_states_at_300_K_per_cm3": 6.5e+18, "conduction_bottom_at": "Γ", "distance_to_the_next_conduction_band_eV": 1.86, "hole_mass_mₑ": 3.9, "hole_masses_by_direction_mₑ": {"at 10° from c": 1.9, "at 10° from the normal to the bc plane": 7.7, "along b": 9.5}, "hole_density_of_states_mass_mₑ": 4.7, "effective_density_of_valence_states_at_300_K_per_cm3": 2.5e+20, "valence_top_at": "Γ", "distance_to_the_next_valence_band_eV": 0.04}, "ground_state": {"method": "r²SCAN+rVV10", "program": "dft", "energy_above_hull_meV_per_atom": 1, "magnetic_order": "none"}, "run_times": {"this_property": ["r²SCAN+rVV10 single point with band energies, 5 runs (4 atoms, 90 k-points): from 11 s (bands at 164 k-points) to 16 s (bands at 284 k-points) on 4 vCPUs (Intel Xeon), summing to 65 s.", "BoltzTraP2, band interpolation and Boltzmann transport (4 atoms, 4 bands, 633 irreducible k-points): 10 s on 4 vCPUs (Intel Xeon).", "Together these used 5.0 vCPU-minutes."]}}